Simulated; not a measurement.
{"material": "Li2IrIn", "structure_type": "space group F-43m", "space_group": "F-43m (216)", "method": "Plane-wave PAW DFT, on a perfect, fully ordered crystal. r²SCAN, PBEsol and RPBE each relaxed it at 0 K within its space group, and searched its primitive cell for a lower electronic or magnetic state. Each keeps its own lattice. The main method is r²SCAN, whose lattice and moments any further method takes, with no such search. Spin–orbit coupling is left out unless it's named. Each film or square line is a flawless single crystal at 295 K, with the bulk's bands, and with walls that are assumed to scatter every electron diffusely. Grain boundaries, liners, surface states and confinement are left out, so the narrowest widths only show that model's limit. It's solved in the relaxation-time approximation, in which each state takes the transport time of the nearest patch of the Fermi surface in the bulk's full Boltzmann solution for scattering by phonons. A mean is over 192 evenly spread orientations, as for long grains in series.", "lab_check": "This model passed its lab check on elemental metals' films. With diffuse faces the main method differed from 16 measured rises in resistivity of thin single-crystal films, of 6 elemental metals and nearly all from one laboratory, by 39% on average (12 too low), where our limit for passing is 50%, and gave about half of the one magnet's. It differed from 12 less certain values by a factor of 1.5 on average. An earlier study of this model missed a stricter limit on more films. Lines are unchecked. No compound has a firm check.", "conventional_cell_by_method": {"r²SCAN": {"a_A": 6.2637}, "PBEsol": {"a_A": 6.2321}, "RPBE": {"a_A": 6.3746}}, "primitive_cell_in_r²SCAN": {"vectors_A": [[0.0, 3.1319, 3.1319], [3.1319, 0.0, 3.1319], [3.1319, 3.1319, 0.0]], "fractional_sites": [["Li", 0.0, 0.0, 0.0], ["Li", 0.25, 0.25, 0.25], ["Ir", 0.5, 0.5, 0.5], ["In", 0.75, 0.75, 0.75]]}, "largest_difference_from_a_fuller_solution_on_the_Cartesian_axes_at_5_to_20_nm_percent": {"r²SCAN": 0.6, "PBEsol": 0.7, "RPBE": 0.6, "r²SCAN with spin–orbit coupling": 0.4}, "widths_nm": [2, 3, 4, 5, 7, 10, 15, 20, 30, 50], "mean_resistivity_uohm_cm": {"r²SCAN": {"bulk": 7.6, "film": [30.9, 24.0, 20.4, 18.1, 15.3, 13.1, 11.3, 10.3, 9.38, 8.62], "line": [62.3, 44.4, 35.3, 29.9, 23.5, 18.7, 14.9, 13.0, 11.1, 9.63]}, "PBEsol": {"bulk": 7.38, "film": [30.2, 23.5, 19.9, 17.7, 14.9, 12.8, 11.0, 10.1, 9.13, 8.39], "line": [61.1, 43.5, 34.6, 29.2, 23.0, 18.3, 14.6, 12.7, 10.8, 9.37]}, "RPBE": {"bulk": 8.59, "film": [33.2, 26.0, 22.1, 19.6, 16.7, 14.4, 12.4, 11.4, 10.4, 9.66], "line": [65.8, 47.1, 37.6, 31.9, 25.3, 20.2, 16.2, 14.2, 12.3, 10.7]}, "r²SCAN with spin–orbit coupling": {"bulk": 9.17, "film": [33.6, 26.4, 22.5, 20.1, 17.1, 14.8, 12.9, 12.0, 11.0, 10.2], "line": [65.5, 47.0, 37.7, 32.0, 25.5, 20.5, 16.6, 14.7, 12.7, 11.2]}}, "least_and_most_of_the_orientations_tried_in_r²SCAN_uohm_cm": {"film": {"5 nm": [14.5, 20.4], "10 nm": [11.3, 14.3], "20 nm": [9.47, 11.0]}, "line": {"5 nm": [24.5, 34.8], "10 nm": [16.4, 21.2], "20 nm": [12.0, 14.2]}}, "by_top_face_in_r²SCAN_uohm_cm": {"(001), with the current along [110]": {"film": {"5 nm": 19.8, "10 nm": 14.3, "20 nm": 11.0}, "line": {"5 nm": 28.3, "10 nm": 18.2, "20 nm": 12.8}}, "(001), with the current at right angles to [110]": {"film": {"5 nm": 19.8, "10 nm": 14.3, "20 nm": 11.0}, "line": {"5 nm": 28.3, "10 nm": 18.2, "20 nm": 12.8}}, "(110), with the current along [1-10]": {"film": {"5 nm": 14.5, "10 nm": 11.3, "20 nm": 9.47}, "line": {"5 nm": 28.3, "10 nm": 18.2, "20 nm": 12.8}}, "(110), with the current at right angles to [1-10]": {"film": {"5 nm": 18.6, "10 nm": 13.6, "20 nm": 10.7}, "line": {"5 nm": 34.8, "10 nm": 21.2, "20 nm": 14.2}}, "(111), with the current along [10-1]": {"film": {"5 nm": 17.1, "10 nm": 12.6, "20 nm": 10.1}, "line": {"5 nm": 28.4, "10 nm": 18.3, "20 nm": 12.9}}, "(111), with the current at right angles to [10-1]": {"film": {"5 nm": 17.1, "10 nm": 12.6, "20 nm": 10.1}, "line": {"5 nm": 29.5, "10 nm": 18.4, "20 nm": 12.8}}}, "mean_resistivity_of_a_10_nm_line": {"range_across_methods_as_percent_of_their_mean": 12.0, "over_copper's_in_the_same_functional": {"r²SCAN": 2.3, "PBEsol": 2.28, "RPBE": 2.33, "r²SCAN with spin–orbit coupling": 2.53}}, "mean_resistivity_of_a_5_nm_line": {"range_across_methods_as_percent_of_their_mean": 9.2, "over_copper's_in_the_same_functional": {"r²SCAN": 2.06, "PBEsol": 2.04, "RPBE": 2.07, "r²SCAN with spin–orbit coupling": 2.21}}, "run_times": ["r²SCAN relaxation of the crystal, with a search for lower electronic states, in the DFT code (4 atoms): 35 s on 32 vCPUs (AMD EPYC).", "PBEsol relaxation of the crystal, with a search for lower electronic states, in the DFT code (4 atoms): 29 s on 32 vCPUs (AMD EPYC 9755).", "RPBE relaxation of the crystal, with a search for lower electronic states, in the DFT code (4 atoms): 31 s on 32 vCPUs (Intel Xeon).", "r²SCAN phonons and phonon-limited resistivity, in the DFT code (4 atoms): 545 s on 32 vCPUs (Intel Xeon).", "PBEsol phonons and phonon-limited resistivity, in the DFT code (4 atoms): 148 s on 32 vCPUs (AMD EPYC).", "RPBE phonons and phonon-limited resistivity, in the DFT code (4 atoms): 138 s on 32 vCPUs (AMD EPYC).", "r²SCAN with spin–orbit coupling phonons and phonon-limited resistivity, in the DFT code (4 atoms): 1,363 s on 32 vCPUs (Intel Xeon)."]}